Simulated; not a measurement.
{"formula": "Ca4Mn3TiO10", "space_group": "P1", "property": "relaxed structure and formation energy", "method": {"name": "r²SCAN+U (U = 1.7 eV on Mn and 1.4 eV on Ti)", "program": "dft", "known_error": "On oxides and halides with a U in our tests, it missed measured formation enthalpies by 0.03 eV per atom and volumes by 1% on average. Its competing phases and elements may have used any of our builds. Put on one zero, their energies agreed within 0.13 meV per atom in nine of ten, but about one magnetic run in fifty ended in another state."}, "notes": ["DFT took every step of the relaxation. No distortion of lower symmetry was looked for, except any that an order of spins or orbitals brings, so the crystal may be unstable against one.", "The hull is built from a list of measured and predicted phases of these elements, in the same method. Most of those were relaxed by a learned potential and then loosely by DFT, which in a few left the potential's cell as it was.", "The energies of the metals with a U, and of O₂, F₂ and Cl₂, each have a shift that is fitted to measured formation enthalpies.", "The states at the Fermi level are averaged over about 0.1 eV.", "A label such as Ca1 counts that element's sites, in the structure's order.", "The formation energy is relative to fcc Ca, Mn's fitted energy, Ti's fitted energy and O₂'s fitted energy.", "r²SCAN+U can choose the wrong magnetic order, or give one to a crystal that really has none."], "caution": "Some of these results are doubtful; see the notes after them.", "values": {"formation_energy_eV_per_atom": -2.777, "energy_above_hull_meV_per_atom": 94, "band_gap_eV": 0.0, "states_at_fermi_level_per_eV_per_atom": 0.05, "unenhanced_sommerfeld_coefficient_mJ_per_K2_per_mol_of_atoms": 0.11, "density_g_per_cm3": 3.8, "volume_Å3_per_atom": 12.94, "magnetic_order": "ferrimagnetic", "kind_of_order_is_decided_in_this_method": false, "net_moment_μB_per_formula_unit": 8.0, "dimensions_of_bonding": 3, "is_polar": true, "nearest_neighbours_Å": {"Ti–O": 1.77, "Mn–O": 1.9, "Ca–O": 2.29}, "neighbours": {"Ca1": "8 O at 2.41 to 2.76 Å [1 more O at 3.23 Å]", "Ca2": "7 O (6 at 2.36 to 2.47 and 1 at 2.85 Å) [1 more O at 3.23 Å]", "Ca3": "7 O (4 at 2.29 to 2.36 and 3 at 2.65 to 3.02 Å) [1 more O at 3.12 Å]", "Ca4": "7 O at 2.31 to 2.66 Å", "Ca5": "8 O (7 at 2.34 to 2.68 and 1 at 3.11 Å) and 1 Mn at 3.02 Å", "Ca6": "8 O (7 at 2.29 to 2.72 and 1 at 3.26 Å) and 4 Mn at 3.04 to 3.22 Å [1 more O at 3.45 Å]", "Ca7": "9 O at 2.30 to 2.99 Å", "Ca8": "6 O at 2.31 to 2.48 Å [2 more O at 3.21 to 3.27 Å]", "Mn1 and Mn6": "5 O at 1.90 to 2.16 Å [MnO₅ square pyramid]", "Mn2": "5 O (4 at 1.96 to 1.99 and 1 at 2.29 Å) [distorted MnO₅ square pyramid]", "Mn3": "5 O (3 at 1.98 to 2.04 and 2 at 2.28 to 2.39 Å)", "Mn4": "6 O at 1.95 to 2.11 Å [MnO₆ octahedron, angles 87 to 93°]", "Mn5": "5 O at 1.90 to 1.99 Å [MnO₅ square pyramid]", "Ti1 and Ti2": "4 O at 1.77 to 1.89 Å [TiO₄, with angles of 95 to 129°]", "O1, O12 and O15": "2 Mn at 1.94 to 2.11 Å and 4 Ca at 2.29 to 2.94 Å", "O2": "2 Mn at 1.96 and 1.97 Å (167° apart) and 4 Ca (1 at 2.39, 2 at 2.46 and 1 at 3.02 Å)", "O3 and O6": "1 Ti at 1.77 to 1.79 Å, 1 Mn at 2.12 to 2.16 Å (Ti–O–Mn 144 to 158°) and 2 Ca at 2.45 to 2.76 Å", "O4, O10 and O11": "1 Ti at 1.80 to 1.84 Å, 2 Ca at 2.30 to 2.46 Å and 1 Mn at 2.28 to 2.39 Å", "O5": "2 Mn at 1.93 and 1.99 Å (157° apart) and 2 Ca at 2.37 and 2.44 Å", "O7": "2 Ti at 1.89 Å (127° apart) and 2 Ca at 2.45 and 2.47 Å", "O8": "1 Ti at 1.79 Å and 2 Ca at 2.31 and 2.34 Å", "O9 and O13": "2 Mn at 1.95 to 1.99 Å (153 to 154° apart) and 3 Ca at 2.34 to 2.66 Å", "O14 and O20": "2 Mn at 1.90 to 2.00 Å (160 to 168° apart) and 4 Ca at 2.29 to 2.72 Å", "O16": "2 Mn at 1.90 and 2.04 Å (153° apart) and 3 Ca (1 at 2.34, 1 at 2.46 and 1 at 3.11 Å)", "O17": "2 Mn at 1.94 and 2.04 Å (152° apart) and 4 Ca (2 at 2.35, 1 at 3.23 and 1 at 3.26 Å)", "O18": "2 Mn at 1.98 and 1.99 Å (161° apart) and 4 Ca (2 at 2.36 to 2.42 and 2 at 2.74 to 2.99 Å)", "O19": "2 Mn at 1.92 and 2.05 Å (151° apart) and 3 Ca (1 at 2.36, 1 at 2.65 and 1 at 2.68 Å)"}, "shortest_distances_of_other_pairs_Å": {"Ca–Mn": 2.98, "Ca–Ti": 3.22, "Ca–Ca": 3.27, "Ti–Ti": 3.37, "Mn–Ti": 3.66, "Mn–Mn": 3.81}, "lowest_mixture_of_other_formulas": [{"formula": "CaMn2O4", "space_group": "Pbcm", "share_of_atoms": 0.389, "formation_energy_eV_per_atom": -2.469}, {"formula": "CaTiO3", "space_group": "Pnma", "share_of_atoms": 0.278, "formation_energy_eV_per_atom": -3.455, "structure_is_from": "the Materials Project"}, {"formula": "CaO", "space_group": "Fm-3m", "share_of_atoms": 0.222, "formation_energy_eV_per_atom": -3.293, "structure_is_from": "the Materials Project"}, {"formula": "MnO", "space_group": "Fm-3m", "share_of_atoms": 0.111, "formation_energy_eV_per_atom": -1.97, "structure_is_from": "the Materials Project"}], "energy_above_that_mixture_meV_per_atom": 94, "lower_form_from_a_second_start": {"space_group": "Pm", "cell": {"a": 7.65, "b": 7.728, "c": 7.876, "beta": 91.52}, "sites": [["Ca", "2c", 0, 0.2177, 0], ["Ca", "2c", 0.04, 0.2452, 0.4244], ["Ca", "2c", 0.5281, 0.225, 0.4677], ["Ca", "2c", 0.5447, 0.2187, 0.0131], ["Mn", "1a", 0.2843, 0, 0.7318], ["Mn", "1a", 0.2888, 0, 0.2203], ["Mn", "1a", 0.7816, 0, 0.2467], ["Mn", "1a", 0.7845, 0, 0.7334], ["Mn", "1b", 0.2742, 0.5, 0.1894], ["Mn", "1b", 0.7601, 0.5, 0.2387], ["Ti", "1b", 0.2167, 0.5, 0.7155], ["Ti", "1b", 0.7811, 0.5, 0.6971], ["O", "1a", 0.0288, 0, 0.7904], ["O", "1a", 0.0398, 0, 0.2132], ["O", "1a", 0.3374, 0, 0.9765], ["O", "1a", 0.5308, 0, 0.2761], ["O", "1a", 0.5392, 0, 0.6657], ["O", "1a", 0.7538, 0, 0.9857], ["O", "1a", 0.8445, 0, 0.4976], ["O", "1b", 0.0008, 0.5, 0.6001], ["O", "1b", 0.0238, 0.5, 0.2507], ["O", "1b", 0.1621, 0.5, 0.936], ["O", "1b", 0.5221, 0.5, 0.1194], ["O", "1b", 0.6462, 0.5, 0.5031], ["O", "2c", 0.2883, 0.2515, 0.2536], ["O", "2c", 0.2948, 0.2919, 0.6436], ["O", "2c", 0.7593, 0.3052, 0.8157], ["O", "2c", 0.7765, 0.25, 0.2382]]}}, "structure": {"cell": {"a": 7.69, "b": 7.69, "c": 7.881, "alpha": 91.25, "beta": 89.75, "gamma": 90.34}, "sites": [["Ca", "1a", 0, 0, 0], ["Ca", "1a", 0.0145, 0.4772, 0.9782], ["Ca", "1a", 0.0312, 0.4864, 0.5105], ["Ca", "1a", 0.0641, 0.9954, 0.5767], ["Ca", "1a", 0.5691, 0.9946, 0.56], ["Ca", "1a", 0.5796, 0.4888, 0.9696], ["Ca", "1a", 0.5747, 0.0076, -0.009], ["Ca", "1a", 0.572, 0.5024, 0.5346], ["Mn", "1a", 0.3059, 0.7494, 0.8021], ["Mn", "1a", 0.3133, 0.2499, 0.7975], ["Mn", "1a", 0.7933, 0.7435, 0.2705], ["Mn", "1a", 0.8072, 0.2442, 0.7492], ["Mn", "1a", 0.8074, 0.7393, 0.7741], ["Mn", "1a", 0.8077, 0.2416, 0.262], ["Ti", "1a", 0.2894, 0.2436, 0.2606], ["Ti", "1a", 0.3037, 0.807, 0.2921], ["O", "1a", 0.0574, 0.7703, 0.766], ["O", "1a", 0.0595, 0.2236, 0.7878], ["O", "1a", 0.0723, 0.2494, 0.1864], ["O", "1a", 0.0865, 0.75, 0.3719], ["O", "1a", 0.2894, 0.5035, 0.8452], ["O", "1a", 0.306, 0.8303, 0.0667], ["O", "1a", 0.3136, 0.0368, 0.3823], ["O", "1a", 0.3114, 0.4187, 0.4121], ["O", "1a", 0.3344, 0.9955, 0.7496], ["O", "1a", 0.4169, 0.2493, 0.069], ["O", "1a", 0.5149, 0.7464, 0.3726], ["O", "1a", 0.5555, 0.72, 0.7529], ["O", "1a", 0.5568, 0.2683, 0.72], ["O", "1a", 0.7859, 0.9869, 0.7772], ["O", "1a", 0.7789, 0.2742, 0.0152], ["O", "1a", 0.7695, 1.0002, 0.2172], ["O", "1a", 0.7908, 0.4862, 0.3268], ["O", "1a", 0.8079, 0.6999, 0.0224], ["O", "1a", 0.8486, 0.1934, 0.4959], ["O", "1a", 0.8291, 0.4978, 0.7243]], "relaxed_in": "r²SCAN+U (U = 1.7 eV on Mn and 1.4 eV on Ti)", "before_relaxation": {"source": "a calculated one from the Materials Project", "space_group": "P1", "cell": {"a": 7.766, "b": 7.834, "c": 8.039, "alpha": 90.86, "beta": 90.29, "gamma": 90.04}, "sites": [["Ca", "1a", 0, 0, 0], ["Ca", "1a", 0.0011, 0.4671, 0.9876], ["Ca", "1a", 0.0288, 0.4848, 0.5158], ["Ca", "1a", 0.0457, 0.9889, 0.5811], ["Ca", "1a", 0.5512, 0.9898, 0.5806], ["Ca", "1a", 0.5658, 0.4773, 0.9745], ["Ca", "1a", 0.5675, 0.0115, 0.0033], ["Ca", "1a", 0.5699, 0.4958, 0.5395], ["Mn", "1a", 0.2949, 0.7458, 0.8197], ["Mn", "1a", 0.3004, 0.2489, 0.8048], ["Mn", "1a", 0.779, 0.7342, 0.2699], ["Mn", "1a", 0.7947, 0.2393, 0.7542], ["Mn", "1a", 0.795, 0.7328, 0.7861], ["Mn", "1a", 0.8009, 0.2312, 0.2671], ["Ti", "1a", 0.2829, 0.2388, 0.2782], ["Ti", "1a", 0.2966, 0.8082, 0.3053], ["O", "1a", 0.0448, 0.7787, 0.7796], ["O", "1a", 0.0478, 0.2139, 0.7848], ["O", "1a", 0.0673, 0.2542, 0.2011], ["O", "1a", 0.0876, 0.7422, 0.3914], ["O", "1a", 0.2716, 0.5002, 0.8647], ["O", "1a", 0.2886, 0.8309, 0.084], ["O", "1a", 0.2998, 0.0321, 0.3994], ["O", "1a", 0.3076, 0.4051, 0.4339], ["O", "1a", 0.3313, 0.9928, 0.7749], ["O", "1a", 0.4177, 0.2473, 0.0967], ["O", "1a", 0.513, 0.7476, 0.3789], ["O", "1a", 0.5421, 0.7053, 0.7553], ["O", "1a", 0.5441, 0.2721, 0.7342], ["O", "1a", 0.7674, 0.9772, 0.7915], ["O", "1a", 0.7739, 0.2675, 0.0164], ["O", "1a", 0.7839, 0.9858, 0.2088], ["O", "1a", 0.7882, 0.4805, 0.3368], ["O", "1a", 0.7899, 0.6752, 0.0293], ["O", "1a", 0.809, 0.1696, 0.5039], ["O", "1a", 0.8282, 0.4969, 0.7226]]}}, "notes_on_the_results": {"notes": ["Through its 6 to 9 O, each Ca shares faces with 1 to 3 Ca and 0 to 4 Mn, edges with 1 to 4 Ca, 2 to 5 Mn and 0 to 1 Ti, and corners with 4 to 8 Ca, 0 to 3 Mn and 1 to 2 Ti. Through its 5 to 6 O, each Mn shares faces with 0 to 7 Ca, edges with 1 to 6 Ca, and corners with 0 to 3 Ca, 3 to 6 Mn (Mn–O–Mn 151 to 168°) and 0 to 2 Ti. Through its 4 O, Ti1 shares corners with 8 Ca, 2 Mn and 1 Ti (Ti–O–Ti 127°). Through its 4 O, Ti2 shares edges with 2 Ca, and corners with 4 Ca, 3 Mn and 1 Ti (Ti–O–Ti 127°).", "Started from a learned potential's guess instead, DFT relaxes the crystal into another form, with space group Pm and 12.93 Å³ per atom, which is 4 meV per atom lower. That form is ferrimagnetic, with moments of up to 3.85 μB within atomic spheres.", "Neighbours in that form: Ca1 has 9 O (6 at 2.37 to 2.58 and 3 at 2.94 to 3.09 Å) and 2 Mn at 3.09 and 3.13 Å [1 more O at 3.69 Å]. Ca2 and Ca4 have 7 O at 2.33 to 2.77 Å [more O from 3.21 Å]. Ca3 has 7 O (6 at 2.30 to 2.66 and 1 at 2.98 Å) [1 more O at 3.28 Å]. Mn1 has 5 O (3 at 1.96 to 2.03 and 2 at 2.36 Å). Mn2 has 5 O at 1.89 to 1.97 Å [MnO₅ square pyramid]. Mn3 has 6 O at 1.93 to 2.06 Å [MnO₆ octahedron, angles 85 to 95°]. Mn4 has 6 O (4 at 1.91 to 2.01 and 2 at 2.46 Å). Mn5 has 5 O (4 at 1.99 and 1 at 2.15 Å). Mn6 has 5 O (4 at 1.94 to 2.03 and 1 at 2.28 Å). Ti1 and Ti2 have 4 O at 1.78 to 1.86 Å [TiO₄, with angles of 98 to 125°]. O1, O5 and O11 have 2 Mn at 1.91 to 2.03 Å (136 to 153° apart) and 2 Ca at 2.34 to 2.37 Å. O2, O6 and O16 have 2 Mn at 1.90 to 2.06 Å (167 to 177° apart) and 4 Ca at 2.34 to 2.66 Å. O3, O7, O9 and O13 have 2 Mn at 1.92 to 2.02 Å (152 to 163° apart) and 4 Ca (2 at 2.33 to 2.49 and 2 at 2.77 to 3.09 Å). O4 has 2 Mn at 1.89 and 1.94 Å (160° apart) and 4 Ca (2 at 2.30 and 2 at 2.68 Å). O8 has 2 Ti at 1.86 Å (127° apart) and 2 Ca at 2.43 Å. O10, O12 and O14 have 1 Ti at 1.80 to 1.82 Å, 1 Mn at 2.15 to 2.36 Å and 2 Ca at 2.32 to 2.59 Å. O15 has 1 Ti at 1.78 Å, 2 Ca at 2.39 and 2.41 Å and 1 Mn at 2.46 Å. The shortest Ca–Mn distance is 3.05 Å, Ca–Ti 3.29 Å, Ti–Ti 3.33 Å, Ca–Ca 3.36 Å, Mn–Ti 3.61 Å and Mn–Mn 3.73 Å.", "The other values and the later notes are of the crystal, and not of that form.", "No other structure of this formula was found to lie lower.", "Occupations of the d shells' natural orbitals, out of 1 for each spin, with U = 1.7 eV on Mn and 1.4 eV on Ti: Mn1, majority 1.00, 0.99 × 2, 0.96, 0.62 and minority 0.21, 0.10, 0.09, 0.07 × 2; Mn2, majority 1.00 × 2, 0.99, 0.97, 0.73 and minority 0.19, 0.08 × 2, 0.06 × 2; Mn3, majority 1.00, 0.99 × 2, 0.98, 0.93 and minority 0.13, 0.07, 0.06, 0.05, 0.04; Mn4, majority 1.00 × 3, 0.90, 0.62 and minority 0.20, 0.17, 0.09, 0.07 × 2. Other sites are left out.", "The electrons with a U may settle in several states, and this is the lowest that a search found in this cell.", "The crystal comes out as a metal with its U, which suits insulators: a U favours moments, and an order of charges or orbitals that would open a gap can be missed."]}, "run_times": {"relaxation_and_ground_state": ["The learned potential PET-OMat, first guess at the structure, which DFT may not use (36 atoms): 17 s on 4 vCPUs (AMD EPYC).", "r²SCAN+U single point, 125 runs (spin-polarised): from 16 s (36 atoms, 16 k-points, light settings) to 7.5 min (72 atoms, 36 k-points, light settings) on 16 vCPUs, summing to 3.6 h.", "r²SCAN+U search for the lowest filling of the orbitals, 2 runs (36 atoms, 8 k-points, spin-polarised, light settings): 35 to 40 s each on 16 vCPUs.", "r²SCAN+U search for the lowest filling of the orbitals, 2 runs (36 atoms, 8 k-points, spin-polarised, light settings): 84 s to 1.7 min each on 4 vCPUs (Intel Xeon).", "r²SCAN+U relaxation, 20 runs (spin-polarised): from 77 s (36 atoms, 36 k-points, 6 steps) to 14 min (72 atoms, 50 k-points, 13 steps) on 16 vCPUs, summing to 2.1 h.", "r²SCAN+U relaxation (72 atoms, 100 k-points, spin-polarised, 6 steps): 8.8 min on 32 vCPUs (AMD EPYC).", "r²SCAN+U single point with band energies, 2 runs (36 atoms, 200 k-points, spin-polarised): 3.8 min (bands at 14 k-points) and 6.6 min (bands at 220 k-points) on 16 vCPUs (AMD EPYC).", "Together these used 100 vCPU-hours."]}}